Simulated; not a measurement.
{"formula": "HfZrIr4Zn2", "space_group": "P4/mmm", "property": "electric field gradients and quadrupole couplings", "method": {"name": "r²SCAN", "program": "dft", "known_error": "These runs use's own PAW data, which differ from the ground state's."}, "notes": ["The gradients are for atoms at rest. Vzz is the tensor's principal value of largest size. A coupling is the size of eQVzz/h, for the isotope's tabulated quadrupole moment Q (Stone, IAEA, INDC(NDS)-0833, 2021). A site's number counts its element's sites in the structure's order.", "Spin–orbit coupling is left out, which can move the gradients at and beside Hf and Ir. In our tests it moved some heavy elements' by next to nothing, and Bi's in Bi₂Se₃ by over half."], "caution": "Some of these results are doubtful; see the notes after them.", "structure": {"cell": {"a": 4.445, "c": 6.285}, "sites": [["Hf", "1a", 0, 0, 0], ["Zr", "1d", 0.5, 0.5, 0.5], ["Ir", "4i", 0, 0.5, 0.2481], ["Zn", "1b", 0, 0, 0.5], ["Zn", "1c", 0.5, 0.5, 0]], "relaxed_in": "r²SCAN", "starting_structure": "a calculated one from the Open Quantum Materials Database"}, "values": {"sites": {"Hf": {"Vzz_1e21_V_per_m2": -0.25, "asymmetry": 0.0, "isotope": "177Hf", "quadrupole_coupling_size_MHz": 20.2, "highest_NQR_line_MHz": 4.32}, "Zr": {"Vzz_1e21_V_per_m2": 0.17, "asymmetry": 0.0, "isotope": "91Zr", "quadrupole_coupling_size_MHz": 0.714, "highest_NQR_line_MHz": 0.214}, "Ir": {"Vzz_1e21_V_per_m2": 0.96, "asymmetry": 0.7, "Vzz_axis": "at right angles to c", "isotope": "191Ir", "quadrupole_coupling_size_MHz": 19.0, "highest_NQR_line_MHz": 10.2}, "Zn1": {"Vzz_1e21_V_per_m2": 0.24, "asymmetry": 0.0, "isotope": "67Zn", "quadrupole_coupling_size_MHz": 0.7, "highest_NQR_line_MHz": 0.21}, "Zn2": {"Vzz_1e21_V_per_m2": -0.22, "asymmetry": 0.0, "isotope": "67Zn", "quadrupole_coupling_size_MHz": 0.651, "highest_NQR_line_MHz": 0.195}}}, "ground_state": {"method": "r²SCAN", "program": "dft", "energy_above_hull_meV_per_atom": 0, "magnetic_order": "none"}, "notes_on_the_results": {"notes": ["By Löwdin's projections in the DFT code, Ir's d orbitals hold 8.17 electrons, and dxy + dx²−y² − (dxz + dyz)/2 − dz² is 0.00, with z along the axis of Vzz. These counts move charge from anions to cations, so they compare only between sites with like neighbours, and to about 0.03 electron. A positive imbalance makes Vzz more positive, but uneven p orbitals, which aren't counted, often outweigh it.", "The gradient at Ir is less sure than the known error says.", "At Hf, Zr, Zn1 and Zn2, a coarser mesh of k-points may change the gradient by up to a quarter, or by 0.04 × 10²¹ V/m² where it is small."]}, "run_times": {"this_property": ["r²SCAN single point with electric field gradients (8 atoms, 2,916 k-points): 1.7 min on 4 vCPUs (Intel Xeon).", "r²SCAN single point with electric field gradients on a coarser k-mesh as a check (8 atoms, 1,372 k-points): 32 s on 4 vCPUs (Intel Xeon).", "r²SCAN single point (8 atoms, 720 k-points): 25 s on 4 vCPUs (AMD EPYC).", "Together these used 11 vCPU-minutes."]}}